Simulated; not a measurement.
{"material": "Pm-3m NiAl(110) on Pm-3m CuAu₃(110)", "family": "joints between two conductors", "design": {"substrate": "CuAu3", "film": "NiAl", "fit": 1}, "method": "One abrupt interface between two stoichiometric slabs in vacuum, at 0 K, with the film strained to the substrate. Indices are on the axes of each space group's standard setting. Each crystal was relaxed beforehand in r²SCAN+rVV10 in VASP. The learned potential PET-MAD ranked its faces and endings, and with D3 chose the arrangement, and but for magnetic metals and some other magnets set the film's thinning and inner displacements and each slab's far face, which DFT holds as they are. r²SCAN+rVV10 in our DFT code (PAW, 480 eV, dipole correction) relaxed up to 6 Å on each side of the interface, and the same atoms of each slab alone, for up to three pairs of endings. The values are those of the pair with the highest work of separation less the cost of its two cuts, which is the potential's less what the bare slabs gain in DFT.", "check_against_measurements": {"summary": "The works were compared with published values for 30 pairs. The 6 pairs of solid elements, whose values rest on estimated surface energies, were 0.27 J/m² off (root mean square), but the 24 of a metal on a carbide, nitride or boride, mostly measured as liquid drops and then raised by 28% (the median by which the solid metals' calculated surface energies exceed their liquids' measured surface tensions), were 1.3 J/m² too high on average, and their differences hardly beat predicting none (1.15 against 1.26 J/m²). The work functions of 41 faces, nearly all of elements, were 0.31 eV off, and 0.11 eV too low on average. Works between other compounds, and the distance, are unchecked. About a fifth of the library was added after this comparison: most of its magnets, ordered alloys and semimetals, every crystal of over 24 atoms, and those with Pr, Nd or a noble gas.", "properties": {"work of separation": {"bar": "missed, with an error in a change of 1.18 J/m², against a bar of 0.45 and 1.44 for predicting no change", "least_change_taken_as_resolved": "1.45 J/m²"}, "contact potential": {"bar": "missed, with an error in a change of 0.41 eV, against a bar of 0.30 and 0.82 for predicting no change", "least_change_taken_as_resolved": "0.45 eV"}}}, "warnings": ["Nothing tests how far the two crystals would react in time, or whether this interface could be grown. Other faces, endings or oxygen contents can give very different values."], "substrate": {"formula": "CuAu3", "space_group": "Pm-3m", "lattice_lengths_A": [3.999, 3.999, 3.999], "face": "(110)", "cells_in_the_ending": 1, "outer_planes_before_relaxing": "Au₂, CuAu at 1.4 Å, Au₂ at 2.8 Å", "on_the_relaxed_bare_face": "each element's outermost atom lies at a depth of 0.0 Å for Au and 1.3 Å for Cu", "bare_work_function_eV": 5.09}, "film": {"formula": "NiAl", "space_group": "Pm-3m", "lattice_lengths_A": [2.857, 2.857, 2.857], "face": "(110)", "cells_in_the_ending": 1, "outer_planes_before_relaxing": "NiAl, NiAl at 2.0 Å", "on_the_relaxed_bare_face": "each element's outermost atom lies at a depth of 0.0 Å for Al and 0.2 Å for Ni", "note": "The lattice lengths are the unstrained crystal's, and the bare levels the strained film's.", "bare_work_function_eV": 4.85}, "fit": "2 cells of NiAl(110) on 1 of CuAu₃(110), with [1-10] along [001], in 22.6 Å² and 44 atoms; the film is strained by −1.0% and −1.0% in the plane and +0.7% along its normal", "values": {"work_of_separation_J_per_m2": 3.09, "shortest_distance_across_A": 2.62, "contact_potential_eV": -0.24}, "standard_errors": {"work_of_separation_J_per_m2": 0.04, "contact_potential_eV": 0.17, "shortest_distance_across_A": 0.05}, "definitions": {"work_of_separation_J_per_m2": "The energy to part the interface into two relaxed slabs, with the film still strained.", "shortest_distance_across_A": "The shortest distance between an atom of the substrate and one of the film.", "contact_potential_eV": "The film's work function less the substrate's, on the bare faces that join.", "standard_errors": "Rough allowances for tied endings, a field in a slab, charge in r²SCAN's bands or a semimetal's gap on the k-mesh. They aren't statistical, and leave out the method's own error."}, "search": ["the learned potential PET-MAD, with D3's dispersion, relaxed 30 placings of 3 pairs of endings, and has a work of separation of 3.07 J/m² for this one", "CuAu₃ ends, before relaxing and in one cell of its face, in Au₂, CuAu at 1.4 Å, Au₂ at 2.8 Å", "NiAl ends, before relaxing and in one cell of its face, in NiAl, NiAl at 2.0 Å"], "other_endings": ["in the same DFT with CuAu₃ ending in CuAu, Au₂ at 1.4 Å, CuAu at 2.8 Å, which ranks 0.09 J/m² behind: contact potential +0.11 eV and work of separation 3.00 J/m², with a bare work function of 4.74 eV for CuAu₃ and Ni–Cu nearest across (its joined cell's furthest atom, of Al, moved 0.19 Å)", "in the same DFT with CuAu₃ ending in Au, CuAu at 1.4 Å, Au₂ at 2.8 Å (the cut goes through a plane of Au₂, and leaves it partly filled, with Au), which ranks 0.64 J/m² behind: contact potential −0.01 eV and work of separation 2.57 J/m², with a bare work function of 4.86 eV for CuAu₃ and Ni–Au nearest across (its joined cell's furthest atom, of Au, moved 0.53 Å)", "another pair of endings ties with the first, in this ranking or in the potential's alone, so its values could have come first"], "bonding": "shortest distance across 2.62 Å (Ni–Au, the film's atom first); contacts within 1.17 times their covalent radii and 0.7 Å of both atoms' shortest: Ni–Au 17.7 per nm² at 2.62–2.65 Å, Al–Au 17.7 per nm² at 2.76–2.77 Å", "structure": {"cell_A": [[3.999, 0.0, 0.0], [0.0, 5.655, 0.0], [0.0, 0.0, 38.4]], "symbols": "Cu Au Au Au Cu Au Au Au Cu Au Au Au Cu Au Au Au Cu Au Au Au Ni Al Ni Al Ni Al Ni Al Ni Al Ni Al Ni Al Ni Al Ni Al Ni Al Ni Al Ni Al", "substrate_atoms": 20, "positions_from_the_learned_potential_A": [[0.0, 2.83, 6.95], [0.0, 5.65, 6.8], [2.0, 4.22, 7.98], [2.0, 1.44, 7.98], [3.99, 0.0, 9.52], [4.0, 2.83, 9.56], [2.0, 1.4, 10.9], [2.0, 4.25, 10.9], [0.0, 2.83, 12.32], [0.0, 0.0, 12.32], [2.0, 4.24, 13.73], [2.0, 1.41, 13.73], [0.0, 5.65, 15.13], [0.0, 2.82, 15.13], [2.0, 1.41, 16.56], [2.0, 4.23, 16.56], [0.0, 2.81, 17.96], [4.0, 5.65, 17.95], [1.99, 4.2, 19.37], [2.0, 1.43, 19.37], [0.01, 5.63, 31.45], [2.01, 1.39, 31.6], [2.01, 5.63, 29.46], [0.02, 1.39, 29.51], [0.02, 5.63, 27.48], [2.01, 1.39, 27.47], [2.01, 5.63, 25.46], [0.02, 1.39, 25.44], [0.02, 5.64, 23.39], [2.02, 1.39, 23.46], [2.02, 5.64, 21.56], [0.02, 1.4, 21.25], [0.01, 2.81, 31.45], [2.01, 4.22, 31.6], [2.01, 2.81, 29.46], [0.02, 4.22, 29.51], [0.02, 2.81, 27.48], [2.01, 4.22, 27.47], [2.02, 2.81, 25.46], [0.02, 4.22, 25.44], [0.02, 2.81, 23.39], [2.02, 4.22, 23.46], [2.02, 2.81, 21.57], [0.02, 4.22, 21.25]], "relaxed_positions_A": [[0.0, 2.83, 6.95], [0.0, 5.65, 6.8], [2.0, 4.22, 7.98], [2.0, 1.44, 7.98], [3.99, 0.0, 9.52], [4.0, 2.83, 9.56], [2.0, 1.4, 10.9], [2.0, 4.25, 10.9], [0.0, 2.83, 12.32], [0.0, 0.0, 12.32], [2.0, 4.24, 13.73], [2.0, 1.41, 13.73], [0.0, 5.65, 15.14], [0.0, 2.82, 15.13], [2.0, 1.41, 16.56], [2.0, 4.23, 16.56], [0.0, 2.82, 17.95], [4.0, 5.65, 17.94], [2.0, 4.21, 19.37], [2.0, 1.42, 19.38], [0.01, 5.64, 31.52], [2.01, 1.4, 31.67], [2.01, 5.64, 29.53], [0.01, 1.4, 29.58], [0.01, 5.64, 27.55], [2.01, 1.4, 27.54], [2.01, 5.64, 25.51], [0.01, 1.4, 25.49], [0.01, 5.64, 23.42], [2.01, 1.4, 23.51], [2.01, 5.64, 21.6], [0.01, 1.4, 21.29], [0.01, 2.81, 31.52], [2.01, 4.23, 31.67], [2.01, 2.81, 29.53], [0.01, 4.23, 29.58], [0.01, 2.81, 27.55], [2.01, 4.23, 27.54], [2.01, 2.81, 25.52], [0.01, 4.23, 25.49], [0.01, 2.81, 23.4], [2.01, 4.23, 23.51], [2.01, 2.81, 21.6], [0.01, 4.23, 21.29]], "largest_force_eV_per_A": 0.014}, "run_times": ["structure search with the learned potential PET-MAD and D3 (44 atoms): 91 s on 16 vCPUs (Intel Xeon).", "r²SCAN+rVV10 relaxation of a slab in our DFT code, 7 runs (20 to 44 atoms): 30 to 100 s each on 16 vCPUs (AMD EPYC, Intel Xeon).", "r²SCAN+rVV10 single point of a slab in our DFT code, 7 runs (20 to 44 atoms): 12 to 106 s each on 16 vCPUs (AMD EPYC, Intel Xeon)."]}